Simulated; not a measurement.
{"series": "β-hydride elimination, as the cover of the other sites changes (reaction: C₂H₅* → H* + C₂H₄(g); crystal: Si; face: (001)-2×1; other atom's group: H; top layers: with its top layer of Ge; at the two atoms of one dimer (Ge–C₂H₅ and Ge–H))", "what_changes": "the cover of the other sites", "about": "These values are gathered from the members' own records, and the series may have further members that aren't given here. A pair of members is compared in the methods that have both. The methods disagree on it if two put it in opposite orders, each by more than any stated margin, and it's otherwise too close to tell if one is within that margin. Signs are counted likewise. A percentage is null where the mean size is within the margin. Agreement between methods doesn't show that they're right.", "quantities": [{"quantity": "the reaction energy, in eV", "methods_and_checks": ["Plane-wave PAW DFT on slabs in the DFT code, with no zero-point terms. A learned potential proposed the structures, r²SCAN+rVV10 converged them, and any other method is a single point on those. Too few measurements were found to check this sort of step. Against 2 barriers to ethylene's leaving from ethyl groups on Si(001), with and without Ge, with zero-point terms added and the lowest of our mechanisms for each, r²SCAN+rVV10 was off by 0.06 eV on average (3% of their mean size), and too high in 1. On the same structures the error was 0.17 eV (9%) in HSE06-D3(BJ), 0.16 eV (8%) in rev-vdW-DF2, 0.59 eV (31%) in RPBE. Both references rest on desorption peaks with an assumed prefactor, and are uncertain by about 15%. RPBE has no dispersion term, so can put a state that dispersion binds, as it does a large adsorbed molecule, far too high. The methods' agreement is therefore also counted without it."], "members": [{"member": "H", "r²SCAN+rVV10": 1.54, "HSE06-D3(BJ)": 1.64, "rev-vdW-DF2": 1.4, "RPBE": 0.93, "ωB97M-V": 1.5}, {"member": "none", "note": "Its own record lists a doubt.", "r²SCAN+rVV10": 1.62, "HSE06-D3(BJ)": 1.73, "rev-vdW-DF2": 1.49, "RPBE": 1.04}], "agreement": {"margin": 0.03, "all methods but RPBE": {"on_each_member's_sign": {"agree": 2, "disagree": 0}, "on_each_pair's_order": {"agree": 1, "disagree": 0}}, "all methods": {"on_each_member's_sign": {"agree": 2, "disagree": 0}, "on_each_pair's_order": {"agree": 1, "disagree": 0}}, "HSE06-D3(BJ) against r²SCAN+rVV10": {"on_each_member's_sign": {"agree": 2, "disagree": 0}, "on_each_pair's_order": {"agree": 1, "disagree": 0}, "mean_difference": 0.105, "mean_absolute_difference_as_percent_of_the_mean_size": 6.6, "mean_absolute_difference_in_changes_between_members_as_percent_of_their_mean_size": 12.5}, "rev-vdW-DF2 against r²SCAN+rVV10": {"on_each_member's_sign": {"agree": 2, "disagree": 0}, "on_each_pair's_order": {"agree": 1, "disagree": 0}, "mean_difference": -0.135, "mean_absolute_difference_as_percent_of_the_mean_size": 8.5, "mean_absolute_difference_in_changes_between_members_as_percent_of_their_mean_size": 12.5}, "RPBE against r²SCAN+rVV10": {"on_each_member's_sign": {"agree": 2, "disagree": 0}, "on_each_pair's_order": {"agree": 1, "disagree": 0}, "mean_difference": -0.595, "mean_absolute_difference_as_percent_of_the_mean_size": 37.7, "mean_absolute_difference_in_changes_between_members_as_percent_of_their_mean_size": 37.5}}}]}